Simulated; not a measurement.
{"formula": "KLi2Cu3As2", "space_group": "R-3m", "property": "relaxed structure and formation energy", "method": {"name": "r²SCAN", "program": "dft", "known_error": "On compounds other than oxides and halides in our tests, it missed measured formation enthalpies by 0.06 eV per atom and volumes by 1.6% on average. Its competing phases and elements may have used any of our builds. Put on one zero, their energies agreed within 0.13 meV per atom in nine of ten, but about one magnetic run in fifty ended in another state."}, "notes": ["The hull is built from a list of measured and predicted phases of these elements, in the same method. Most of those were relaxed by a learned potential and then loosely by DFT, which in a few left the potential's cell as it was.", "In our tests the cohesive energies of 22 transition metals missed by 0.4 eV per atom on average, and a compound carries its elements' errors in proportion.", "The formation energy is relative to bcc K, bcc Li, fcc Cu and black As (not its usual form).", "Our list of phases has no other structure of this formula, so none was compared."], "caution": "Some of these results are doubtful; see the notes after them.", "values": {"formation_energy_eV_per_atom": -0.425, "energy_above_hull_meV_per_atom": 38, "cohesive_energy_eV_per_atom": 3.1, "band_gap_eV": 0.39, "gap_is_direct": true, "least_direct_gap_eV": 0.39, "density_g_per_cm3": 4.12, "volume_Å3_per_atom": 19.8, "magnetic_order": "none", "dimensions_of_bonding": 3, "is_polar": false, "nearest_neighbours_Å": {"Cu–As": 2.36, "Li–As": 2.89, "K–As": 3.41}, "neighbours": {"K": "6 As at 3.41 Å [KAs₆ octahedron, angles 86 to 94°]", "Li": "3 As at 2.89 Å and 6 Cu at 2.91 Å", "Cu": "2 As at 2.36 Å, 4 Cu at 2.49 Å and 4 Li at 2.91 Å", "As": "3 Cu at 2.36 Å, 3 Li at 2.89 Å and 3 K at 3.41 Å"}, "shortest_distances_of_other_pairs_Å": {"Li–Li": 3.02, "K–Li": 3.61, "K–Cu": 3.97}, "lowest_mixture_of_other_formulas": [{"formula": "KLi2Cu2As2", "space_group": "R-3m", "share_of_atoms": 0.875, "formation_energy_eV_per_atom": -0.529, "structure_is_from": "Alexandria"}, {"formula": "Cu", "share_of_atoms": 0.125}], "energy_above_that_mixture_meV_per_atom": 38}, "structure": {"cell": {"a": 4.972, "c": 22.201}, "sites": [["K", "3a", 0, 0, 0], ["Li", "6c", 0, 0, 0.432], ["Cu", "9d", 0.5, 0, 0.5], ["As", "6c", 0, 0, 0.2508]], "relaxed_in": "r²SCAN", "before_relaxation": {"source": "a calculated one, made by putting other elements into a structure from the Materials Project or the Crystallography Open Database and relaxing it with the learned potential PET-OMat", "space_group": "R-3m", "cell": {"a": 5.1, "c": 20.627}, "sites": [["K", "3a", 0, 0, 0], ["Li", "6c", 0, 0, 0.4249], ["Cu", "9d", 0.5, 0, 0.5], ["As", "6c", 0, 0, 0.257]]}}, "notes_on_the_results": {"notes": ["DFT reaches this structure both by itself and after a learned potential has taken the relaxation's first steps. No distortion of lower symmetry was looked for, except any that an order of spins or orbitals brings, so the crystal may be unstable against one.", "With a gap as narrow as this crystal's, r²SCAN can put the wrong valley lowest, as it does in Ge.", "Through its 3 As, Li shares corners with 6 Li (Li–As–Li 118°). That count leaves out K and Cu.", "No moments survive from a start with parallel spins.", "The band gap is direct, at the zone-boundary point k = (0, 0, 1.5). Here k is in the reciprocal axes of the conventional cell.", "In r²SCAN, a gap as narrow as this crystal's is often half the real one, or less."]}, "run_times": {"relaxation_and_ground_state": ["The learned potential PET-MAD, first guess at the structure, which DFT may not use (8 atoms): 17 s on 4 vCPUs (AMD EPYC).", "r²SCAN single point, 4 runs (8 atoms): from 7 s (256 k-points) to 12 s (108 k-points, spin-polarised) on 4 vCPUs (Intel Xeon), summing to 39 s.", "r²SCAN relaxation, 3 runs (8 atoms, 108 k-points): from 7 s to 14 s (both of those: 6 steps) on 4 vCPUs (Intel Xeon), summing to 32 s.", "r²SCAN single point with band energies, 2 runs (8 atoms, 196 k-points): 5 s (bands at 3 k-points) and 14 s (bands at 98 k-points) on 4 vCPUs.", "Together these used 7.1 vCPU-minutes."]}}